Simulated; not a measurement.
{"formula": "Ni2B", "space_group": "I4/mcm", "property": "surface energy and work function", "of": {"face": "(1 0 1)", "termination": "Ni, with B at 0.26 Å beneath it as cut"}, "method": {"name": "r²SCAN on a slab", "program": "dft", "known_error": "In our r²SCAN tests, work functions were 0.2 eV too low on average and up to 0.7 (37 faces of 16 crystals), and five elements' mean surface energies within 21% of measurement; compounds' are untested."}, "notes": ["The slab has no spin, so any moment that Ni would take up at the face is left out.", "The surface stress is rough: in our test on one face of a metal, it went from 0.8 to 1.9 N/m with the mesh and the thickness.", "The cut breaks 56.3 Ni–Ni (2.35 to 2.69 Å), 25.0 Ni–B (2.11 Å) and 6.3 B–B (2.11 Å) bonds per nm², for the two new faces together.", "The slab is bare and stoichiometric. A learned potential (PET-OMat) chose its cut and starting positions, from which r²SCAN relaxed it. A reconstruction may have been missed, and no other thickness was tried."], "caution": "The crystal's structure or ground state is in some doubt; see the notes after the results.", "values": {"surface_energy_J_per_m2": 2.51, "work_function_eV": 4.89, "tensile_surface_stress_averaged_over_directions_N_per_m": 3.7, "outer_atoms_move_out_from_slab_middle_A": {"Ni": -0.08}}, "structure": {"cell": {"a": 4.927, "c": 4.215}, "sites": [["Ni", "8h", 0.169, 0.669, 0], ["B", "4a", 0, 0, 0.25]], "relaxed_in": "r²SCAN", "starting_structure": "a measured one from the Crystallography Open Database", "slab": {"atoms": 30, "thickness_A": 16.0, "surface_cell": {"a": 4.07, "b": 4.07, "gamma": 105.5}}}, "ground_state": {"method": "r²SCAN", "program": "dft", "energy_above_hull_meV_per_atom": 0, "magnetic_order": "none"}, "notes_on_the_results": {"notes": ["The remaining notes are on the crystal's structure and ground state.", "Learned potentials relaxed some other structures of this formula and put them higher, and DFT didn't calculate them, so one may still be lower."]}, "run_times": {"this_property": ["The learned potential PET-OMat, first guess at the structure, which DFT may not use (6 atoms): 10 s on 4 vCPUs (AMD EPYC).", "The learned potential PET-OMat, screening and relaxations of candidate slabs, 3 runs (at most 112 atoms): from 44 s (1 face) to 2.3 min (13 faces) on 16 vCPUs, summing to 3.9 min.", "r²SCAN relaxation in a fixed cell, 4 runs (cell with vacuum): from 63 s (24 atoms, 81 k-points, 4 steps) to 5.2 min (48 atoms, 45 k-points, 5 steps) on 16 vCPUs (AMD EPYC), summing to 11 min.", "r²SCAN single point, 5 runs: from 52 s (24 atoms, 196 k-points, cell with vacuum) to 1.9 min (30 atoms, 196 k-points, cell with vacuum) on 16 vCPUs, summing to 6.9 min.", "r²SCAN single point, 3 runs (6 atoms): from 31 s (3,724 k-points) to 2.4 min (4,284 k-points) on 4 vCPUs, summing to 3.4 min.", "Together these used 6.1 vCPU-hours.", "These runs were for 4 cuts of its faces together."]}}